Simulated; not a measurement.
{"formula": "PtSi64", "space_group": "R-3m", "property": "electric field gradients and quadrupole couplings", "method": {"name": "r²SCAN", "program": "dft", "known_error": "In our tests on 74 crystals, 83 quadrupole couplings of various elements lay typically 10% from the measured ones, and within 25% four times in five, though small ones can be far off."}, "notes": ["The gradients are for atoms at rest. Vzz is the tensor's principal value of largest size. A site's number counts its element's sites in the structure's order.", "Spin–orbit coupling is left out, which can move the gradients at and beside Pt. In our tests it moved some heavy elements' by next to nothing, and Bi's in Bi₂Se₃ by over half.", "The remaining notes are on the crystal's structure and ground state.", "In an intermetallic compound, boride, carbide or silicide of a transition metal, the gap in r²SCAN can be too wide as well as too narrow."], "caution": "Some of these results are doubtful; see the notes after them.", "structure": {"cell": {"a": 15.456, "c": 18.919}, "sites": [["Pt", "3a", 0, 0, 0], ["Si", "6c", 0, 0, 0.1847], ["Si", "6c", 0, 0, 0.3102], ["Si", "18h", 0.0829, 0.9171, 0.3534], ["Si", "18h", 0.0829, 0.9171, 0.4784], ["Si", "18h", 0.0846, 0.9154, 0.8534], ["Si", "18h", 0.0884, 0.9116, 0.9777], ["Si", "18h", 0.1648, 0.8352, 0.6425], ["Si", "18h", 0.1666, 0.8334, 0.5182], ["Si", "36i", 0.0002, 0.2499, 0.3133], ["Si", "36i", 0.0005, 0.2507, 0.8113]], "relaxed_in": "r²SCAN", "starting_structure": "a calculated one from the Open Quantum Materials Database"}, "values": {"sites": {"Pt": {"Vzz_1e21_V_per_m2": null}, "Si1": {"Vzz_1e21_V_per_m2": 0.3, "asymmetry": 0.0, "Vzz_axis": "along c (towards a neighbouring Si)"}, "Si2": {"Vzz_1e21_V_per_m2": -0.196, "asymmetry": 0.0, "Vzz_axis": "along c (towards a neighbouring Si)"}, "Si3": {"Vzz_1e21_V_per_m2": 0.119, "asymmetry": 0.82, "Vzz_axis": "along c (towards a neighbouring Si)"}, "Si4": {"Vzz_1e21_V_per_m2": -0.077, "asymmetry": 0.53, "Vzz_axis": "at 16° to its shortest bond (to Si)"}, "Si5": {"Vzz_1e21_V_per_m2": 0.34, "asymmetry": 0.4, "Vzz_axis": "towards a neighbouring Si"}, "Si6": {"Vzz_1e21_V_per_m2": -1.99, "asymmetry": 0.34, "Vzz_axis": "at 15° to its shortest bond (to Si)"}, "Si7": {"Vzz_1e21_V_per_m2": 0.83, "asymmetry": 0.57, "Vzz_axis": "at 13° to its shortest bond (to Si)"}, "Si8": {"Vzz_1e21_V_per_m2": 0.194, "asymmetry": 0.1, "Vzz_axis": "towards a neighbouring Si"}, "Si9": {"Vzz_1e21_V_per_m2": 0.118, "asymmetry": 0.6, "Vzz_axis": "at 48° to its shortest bond (to Si)"}, "Si10": {"Vzz_1e21_V_per_m2": 0.2, "asymmetry": 0.57, "Vzz_axis": "at 70° to its shortest bond (to Si)"}}}, "ground_state": {"method": "r²SCAN", "program": "dft", "energy_above_hull_meV_per_atom": 38, "magnetic_order": "none"}, "notes_on_the_results": {"notes": ["In 10²¹ V/m², Vzz comes out as +42.2 (asymmetry 0.00) at Pt. That isn't given as a value, since it's what is left of large parts that cancel, on which our codes have disagreed.", "By Löwdin's projections, Si5's p orbital along the axis of Vzz holds 0.93 electrons, and the two across it 0.93 each on average; Si6's p orbital along the axis of Vzz holds 0.97 electrons, and the two across it 0.93 each on average; Si7's p orbital along the axis of Vzz holds 0.90 electrons, and the two across it 0.94 each on average. These counts move charge from anions to cations, so they compare only between sites with like neighbours, and to about 0.03 electron. In our tests an imbalance of under 0.2 electron followed the gradient poorly.", "Where the asymmetry is near 1, Vzz's sign and axis say little."]}, "run_times": {"this_property": ["r²SCAN single point with electric field gradients (65 atoms, 32 k-points): 16 s on 16 vCPUs (AMD EPYC).", "r²SCAN single point (65 atoms, 32 k-points): 38 s on 16 vCPUs (Intel Xeon).", "Together these used 14 vCPU-minutes."]}}